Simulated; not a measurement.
{"formula": "BaLa3Se4", "space_group": "P6_3/mmc", "property": "relaxed structure and formation energy", "method": {"name": "r²SCAN+rVV10", "program": "dft"}, "notes": ["A learned potential took the relaxation's first steps, and DFT finished it. No distortion of lower symmetry was looked for, except any that an order of spins or orbitals brings, so the crystal may be unstable against one.", "The hull is built from a list of measured and predicted phases of these elements, in the same method. Most of those were relaxed by a learned potential and then loosely by DFT, which in a few left the potential's cell as it was.", "The states at the Fermi level are averaged over about 0.1 eV.", "A label such as La1 counts that element's sites, in the structure's order.", "The formation energy is relative to bcc Ba, double hcp La and trigonal Se.", "Our list of phases has no other structure of this formula, so none was compared."], "structure": {"cell": {"a": 4.345, "c": 29.068}, "sites": [["Ba", "2c", "1/3", "2/3", 0.25], ["La", "2a", 0, 0, 0], ["La", "4f", "1/3", "2/3", 0.6183], ["Se", "4e", 0, 0, 0.1788], ["Se", "4f", "1/3", "2/3", 0.0597]], "relaxed_in": "r²SCAN+rVV10", "before_relaxation": {"source": "a calculated one from the Alexandria database", "space_group": "P6_3/mmc", "cell": {"a": 4.379, "c": 29.086}, "sites": [["Ba", "2c", "1/3", "2/3", 0.25], ["La", "2a", 0, 0, 0], ["La", "4f", "1/3", "2/3", 0.6177], ["Se", "4e", 0, 0, 0.178], ["Se", "4f", "1/3", "2/3", 0.0595]]}}, "values": {"formation_energy_eV_per_atom": -2.279, "energy_above_hull_meV_per_atom": 25, "cohesive_energy_eV_per_atom": 5.49, "band_gap_eV": 0.0, "states_at_fermi_level_per_eV_per_atom": 0.54, "unenhanced_sommerfeld_coefficient_mJ_per_K2_per_mol_of_atoms": 1.27, "density_g_per_cm3": 6.08, "volume_Å3_per_atom": 29.7, "magnetic_order": "none", "dimensions_of_bonding": 3, "is_polar": false, "nearest_neighbours_Å": {"La–Se": 3.03, "Ba–Se": 3.25}, "neighbours": {"Ba": "6 Se at 3.25 Å [BaSe₆ trigonal prism]", "La1": "6 Se at 3.05 Å [LaSe₆ octahedron]", "La2": "6 Se (3 at 3.03 and 3 at 3.06 Å) [LaSe₆ octahedron]", "Se1": "3 La at 3.06 Å and 3 Ba at 3.25 Å", "Se2": "6 La (3 at 3.03 and 3 at 3.05 Å)"}, "lowest_mixture_of_other_formulas": [{"formula": "LaSe", "space_group": "Fm-3m", "share_of_atoms": 0.75, "formation_energy_eV_per_atom": -2.274, "structure_is_from": "the Materials Project"}, {"formula": "BaSe", "space_group": "Fm-3m", "share_of_atoms": 0.25, "formation_energy_eV_per_atom": -2.395, "structure_is_from": "the Materials Project"}], "energy_above_that_mixture_meV_per_atom": 25}, "notes_on_the_results": {"notes": ["Through its 6 Se, Ba shares edges with 6 Ba and 6 La, and corners with 6 La. Through its 6 Se, La1 shares edges with 12 La, and corners with 6 La (La–Se–La 180°). Through its 6 Se, La2 shares edges with 3 Ba and 9 La, and corners with 3 Ba and 3 La (La–Se–La 180°).", "The relaxed crystal is itself among the listed phases, one from Alexandria.", "No lower state came from starting with parallel or opposed spins."], "on_the_method": {"known_error": "On compounds with a large volume per atom in our tests, it missed measured formation enthalpies by 0.06 eV per atom and volumes by 1.7% on average. Its competing phases and elements may have used any of our builds. Put on one zero, their energies agreed within 0.13 meV per atom in nine of ten, but about one magnetic run in fifty ended in another state."}}, "run_times": {"relaxation_and_ground_state": ["The learned potential PET-MAD, first guess at the structure, which DFT may not use (16 atoms): 19 s on 4 vCPUs (AMD EPYC).", "r²SCAN+rVV10 single point, 10 runs: from 12 s (16 atoms, 128 k-points, light settings) to 3.5 min (32 atoms, 64 k-points, spin-polarised, light settings) on 4 vCPUs, summing to 12 min.", "r²SCAN+rVV10 single point (16 atoms, 128 k-points, spin-polarised, light settings): 18 s on 16 vCPUs (Intel Xeon).", "r²SCAN+rVV10 relaxation (16 atoms, 162 k-points, 4 steps): 26 s on 16 vCPUs (Intel Xeon).", "r²SCAN+rVV10 single point with band energies (16 atoms, 162 k-points, bands at 74 k-points): 19 s on 16 vCPUs (AMD EPYC).", "Together these used 67 vCPU-minutes."]}}